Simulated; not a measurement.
{"formula": "ScSi", "space_group": "Cmcm", "property": "relaxed structure and ground state", "method": {"name": "PBE+D3", "program": "dft", "in_general": "The crystal is relaxed with density functional theory in a plane-wave PAW code, using PBE+D3, with spin. That is PBE, a GGA functional, with the D3(BJ) correction for dispersion forces. DFT starts from a learned potential's guess (PET-MAD or PET-OMat) where that lies near the starting structure, and from the starting structure too where the guess goes far. A few collinear magnetic orders are tried wherever a moment survives, and the relaxation keeps the starting symmetry unless such an order lowers it. All this is at 0 K, for perfectly ordered crystals, without zero-point energy, spin–orbit coupling or a Hubbard U."}, "values": {"volume_Å3_per_atom": 17.46, "density_g_per_cm3": 3.47, "formation_energy_eV_per_atom": -0.923, "band_gap_eV": 0.0, "magnetic_order": "none"}, "structure": {"cell": {"a": 3.936, "b": 9.789, "c": 3.626}, "sites": [["Sc", "4c", 0, 0.1395, 0.25], ["Si", "4c", 0, 0.4185, 0.25]], "relaxed_in": "PBE+D3", "starting_structure": "a calculated one from the Materials Project", "before_relaxation": {"space_group": "Cmcm", "cell": {"a": 3.994, "b": 9.907, "c": 3.667}, "sites": [["Sc", "4c", 0, 0.1392, 0.25], ["Si", "4c", 0, 0.4194, 0.25]]}}, "notes_on_the_results": {"notes": ["Relaxed ScSi: space group Cmcm, 4 atoms in the primitive cell, 17.46 Å³ per atom, 3.47 g/cm³", "Neighbours: Sc has 7 Si (1 at 2.73, 4 at 2.74 and 2 at 2.92 Å) and 8 Sc (2 at 3.28, 4 at 3.44 and 2 at 3.63 Å). Si has 2 Si at 2.41 Å (97° apart) and 7 Sc (1 at 2.73, 4 at 2.74 and 2 at 2.92 Å).", "Formation energy: −0.923 eV per atom, from hcp Sc (space group P6_3/mmc) and Si (space group Fd-3m).", "Magnetism: no moments. No lower state came from starting with parallel spins.", "Band gap (PBE+D3): none, so it is a metal. The density of states at the Fermi level, averaged over about 0.1 eV, is 0.52 per eV per atom."]}, "run_times": {"this_calculation": ["PBE+D3 single point, 4 runs (4 atoms): from 4 s (144 k-points, spin-polarised) to 5 s (480 k-points, spin-polarised, light settings) on 4 vCPUs (Intel Xeon), summing to 17 s.", "PBE+D3 relaxation (4 atoms, 480 k-points, 6 steps): 7 s on 4 vCPUs (Intel Xeon).", "PBE+D3 relaxation (4 atoms, 3,240 k-points, 6 steps): 16 s on 16 vCPUs (Intel Xeon).", "PBE+D3 single point with band energies (4 atoms, 720 k-points, bands at 491 k-points): 6 s on 4 vCPUs (Intel Xeon).", "s-dftd3, D3 dispersion energies at several volumes (4 atoms): 1 s on 4 vCPUs (Intel Xeon).", "Together these used 6.3 vCPU-minutes."]}}